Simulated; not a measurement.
{"formula": "K3CeY3Se8", "space_group": "R-3m", "property": "spin–orbit splittings at the band edges", "method": {"name": "r²SCAN with spin–orbit coupling", "program": "dft", "known_error": "In our tests on 11 semiconductors with no atom heavier than tellurium, r²SCAN's split-off energies were typically 5% under the measured ones (in Carrier and Wei, arXiv:cond-mat/0403409), while its gaps are usually too narrow, and its spin splittings have had only one test against measurement (Sakano et al., arXiv:1205.3005)."}, "notes": ["The bands, and so the gap, were made self-consistent with spin–orbit coupling, with no atom moved.", "The crystal has an inversion, which with time reversal keeps every level twofold, so no band's spins are split.", "Coordinates of k are in the reciprocal axes of the conventional cell.", "The remaining notes are on the crystal's structure and ground state.", "r²SCAN leaves the 4f electron of trivalent Ce at the Fermi level, which can make an insulator a metal. A partly filled 4f shell has several states in r²SCAN, and a calculation can end in one that is up to 0.1 eV per atom above the lowest.", "The gap in r²SCAN+rVV10 is typically 20 to 30% too narrow, by our tests."], "caution": "Some of these results are doubtful; see the notes after them.", "structure": {"cell": {"a": 8.326, "c": 22.863}, "sites": [["K", "9d", 0.5, 0, 0.5], ["Ce", "3a", 0, 0, 0], ["Y", "9e", 0.5, 0, 0], ["Se", "6c", 0, 0, 0.2643], ["Se", "18h", 0.1665, 0.8335, 0.0683]], "relaxed_in": "r²SCAN+rVV10", "starting_structure": "a calculated one from the Alexandria database"}, "values": {"r²SCAN_gap_without_the_coupling_eV": 1.12, "r²SCAN_gap_with_the_coupling_eV": 0.96, "valence_top_at": "Γ", "conduction_bottom_at": "zone-boundary point k = (0, 0.5, 1)", "valence_spin_splitting_meV": 0, "valence_spin_splitting_coefficient_α_eV_Å": 0, "conduction_spin_splitting_meV": 0, "conduction_spin_splitting_coefficient_α_eV_Å": 0}, "ground_state": {"method": "r²SCAN+rVV10", "program": "dft", "energy_above_hull_meV_per_atom": 33, "magnetic_order": "none"}, "notes_on_the_results": {"notes": ["Without the coupling, the valence edge at Γ has three levels within 320 meV. With it, the second pair of levels there lies 141 meV lower than the first, and the third 461 meV lower. The closest fit to one threefold level has a split-off energy of 258 meV. That doesn't count as a value, since levels so far apart may be unrelated, and fit by chance.", "Without the coupling, the conduction edge isn't a threefold level that lies clear of the other bands, so it gets no split-off energy.", "The remaining notes are on the crystal's structure and ground state.", "Its Ce comes out tetravalent, with no moment, which is doubtful in a compound without N, O, F or Cl: in our tests Ce was trivalent in all 30 such compounds that had a gap and a measured structure, though most of their formulas ask for that. So the real crystal, if it exists, may have moments on Ce, and then a narrower gap or none, whatever the method's usual error."]}, "run_times": {"this_property": ["r²SCAN single point, 2 runs (15 atoms): 8 s (25 k-points) and 21 s (108 k-points) on 4 vCPUs (Intel Xeon).", "r²SCAN single point with band energies (15 atoms, 25 k-points, bands at 36 k-points): 5 s on 16 vCPUs (AMD EPYC).", "r²SCAN single point with band energies (15 atoms, 25 k-points, bands at 17 k-points): 22 s on 4 vCPUs (Intel Xeon).", "r²SCAN+SOC single point with band energies (15 atoms, 25 k-points, with a search for the band edges over many further k-points): 20 s on 16 vCPUs (Intel Xeon).", "Together these used 10 vCPU-minutes."]}}